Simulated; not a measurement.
{"reaction": "WCl5(NHMe) → WCl5 + NHMe", "what": "Loss of NHMe from pentachloro(methylamido)tungsten as a radical, in the gas", "ligands": {"NHMe": "methylamido"}, "about": "Each species is calculated as one uncharged molecule in vacuum, in its lowest form found, whatever its form in a real solid, liquid or vapour. Molecules are chosen to fill series, and some have never been made.", "series": ["Loss of X from WCl5X as a radical, in the gas"], "method": {"program": "The DFT code, in Gaussian basis sets, with all electrons and scalar relativity (X2C).", "structures": "Shapes, conformers and spins were searched with the learned potential OrbMol-v2. The lowest few of each spin were then relaxed in PBE0-D3(BJ), which also gave the harmonic vibrations. That used x2c-TZVPPall on C and H, and the energies' basis on other atoms.", "energies": "Single points on those structures, each with a search for lower electronic states, in x2c-TZVPPall (quadruple zeta from K on) with added diffuse functions, and with no counterpoise correction. Open shells are unrestricted, and so is a singlet where that lowers it. Each species has the spin that is lowest in ωB97M-V, which is the main method. ωB97M(2) is a double hybrid. Its second-order term can fail badly for a partly filled d shell, above all in the first row.", "CCSD(T)": "On restricted Hartree–Fock orbitals, in x2c-TZVPPall, plus MP2's change on going to x2c-QZVPPall with added diffuse functions. Hf to Hg instead have cc-pwCVTZ-PP and cc-pwCVQZ-PP, with core potentials. The valence is correlated, with any shells just under it, and the rest is frozen. It isn't extrapolated to a complete basis.", "thermal_terms": "An ideal gas at 1 bar, of rigid rotors with PBE0-D3(BJ)'s unscaled harmonic vibrations. The entropy of modes under about 100 cm⁻¹ is damped by Grimme's formula. Only one conformer counts, so entropies and free energies of floppy molecules are rough. All the methods share these terms, and the spin–orbit shift.", "charges_and_bond_orders": "Intrinsic charges and spin populations come from the DFT code's own form of intrinsic atomic orbitals, and bond orders are Wiberg–Mayer indices in similar orbitals.", "spin_orbit_coupling": "Its shift is that of self-consistent two-component PBE0, in a triple-zeta basis with spin–orbit core potentials on heavy atoms. A light degenerate radical has its first-order lowering instead, and a free F, Cl or Br atom has its hydride's shift plus that lowering (an atom's from the DFT code's built-in PBE atom)."}, "check_against_measurements": "This reaction counts as unchecked, as the check had too few cases like it. On 30 measured transition metals' bond enthalpies (nearly all to F, Cl or methyl, and none of them to Zr or Hf), ωB97M-V is off by a mean of 18 kJ/mol (4.8%), and passes the marks that were set beforehand.", "check_of_the_search": "Of 139 random reactions that were searched again, with 2.5 times the effort and other random starts, 0 of 263 species and 2 of 32 saddles came out over 4 kJ/mol lower. The largest fall in a barrier was 41 kJ/mol (13%). The reaction enthalpies moved by a mean of 0.1 kJ/mol (0.04%). That leaves out 1 whose repeat hadn't ended.", "doubts": ["WCl5 has a degenerate ground state, whose spin–orbit lowering (about 13 kJ/mol to first order) is treated only roughly, and may be missed in part or wholly. Every method shares that error.", "Some of these results are doubtful; see the notes after them."], "products_less_reactants": {"enthalpy_at_298_K_kJ_per_mol": {"ωB97M-V": 193.7, "PBE0-D3(BJ)": 209.5, "r²SCAN-D4": 221.5, "ωB97M(2)": 227.9, "CCSD(T)": 224.8}, "agreement": "The 5 values agree on its sign. They span 34 kJ/mol, or 18% of ωB97M-V's.", "its_parts_kJ_per_mol": {"ωB97M-V electronic energy": 215.4, "spin–orbit shift": -9.3, "PBE0-D3(BJ) zero-point energy": -14.8, "heating to 298 K": 2.3}, "PBE0-D3(BJ)_entropy_at_298_K_J_per_mol_K": 165, "ωB97M-V_Gibbs_energy_at_1_bar_kJ_per_mol": {"298 K": 144, "500 K": 111, "700 K": 77}, "D3(BJ)_dispersion's_part_of_PBE0's_value_kJ_per_mol": 18.2}, "the_broken_bond_in_PBE0-D3(BJ)": {"ligand": "NHMe", "distances_Å": {"W–N": 1.933}, "bond_order": 1.14, "relaxed_force_constant_N_per_m": 369, "ligand's_intrinsic_charge_e": -0.01, "ligand's_Bader_charge_e": -0.22, "electronic_energy_to_part_the_unrelaxed_fragments_kJ_per_mol": 327, "their_relaxation_afterwards_kJ_per_mol": {"the rest": -87, "the ligand": -8}}, "ceilings_on_the_rate": {"method": "A rough ceiling, as no path was searched: the equilibrium constant, times the rate at which the two products would rejoin if every collision of hard spheres 5 Å across did so, and at most kT/h. A barrier to rejoining, a change of spin or the need to line up makes the real rate lower, perhaps by powers of ten. It's the forward rate alone, in the high-pressure limit, so a small molecule at a reactor's pressure can be far slower, and a surface far faster. The rates aren't checked against measurements, and an error of 10 kJ/mol changes one 8-fold at 300 °C. The methods share their entropies, whose error can be tenfold too, and isn't in the spread.", "200 °C": {"log10_of_the_rate_per_s": {"ωB97M-V": -2.8, "PBE0-D3(BJ)": -4.6, "r²SCAN-D4": -5.9, "ωB97M(2)": -6.6, "CCSD(T)": -6.3}, "spread_across_methods_in_powers_of_ten": 3.8, "in_ωB97M-V": {"set_by": "the products' parting", "ΔH_kJ_per_mol": 192, "log10_of_the_prefactor_of_exp(−ΔH/RT)_per_s": 18.4}}, "300 °C": {"log10_of_the_rate_per_s": {"ωB97M-V": 0.9, "PBE0-D3(BJ)": -0.6, "r²SCAN-D4": -1.7, "ωB97M(2)": -2.3, "CCSD(T)": -2.0}, "spread_across_methods_in_powers_of_ten": 3.1, "in_ωB97M-V": {"set_by": "the products' parting", "ΔH_kJ_per_mol": 191, "log10_of_the_prefactor_of_exp(−ΔH/RT)_per_s": 18.3}}, "400 °C": {"log10_of_the_rate_per_s": {"ωB97M-V": 3.4, "PBE0-D3(BJ)": 2.2, "r²SCAN-D4": 1.3, "ωB97M(2)": 0.8, "CCSD(T)": 1.0}, "spread_across_methods_in_powers_of_ten": 2.7, "in_ωB97M-V": {"set_by": "the products' parting", "ΔH_kJ_per_mol": 190, "log10_of_the_prefactor_of_exp(−ΔH/RT)_per_s": 18.2}}}, "species": [{"species": "WCl5(NHMe)", "name": "pentachloro(methylamido)tungsten", "formula": "CH4Cl5NW", "spin": "singlet", "starts_relaxed": {"by the learned potential": 24, "by DFT, until clearly higher": 2}, "in_PBE0-D3(BJ)": {"bonds_to_the_centre": [{"ligand": "Cl", "count": 3, "distances_Å": {"W–Cl": 2.311}, "bond_order": 0.87, "relaxed_force_constant_N_per_m": 214, "ligand's_intrinsic_charge_e": -0.3}, {"ligand": "Cl", "count": 2, "distances_Å": {"W–Cl": 2.288}, "bond_order": 0.91, "relaxed_force_constant_N_per_m": 213, "ligand's_intrinsic_charge_e": -0.26}, {"ligand": "NHMe", "count": 1, "distances_Å": {"W–N": 1.933}, "bond_order": 1.14, "relaxed_force_constant_N_per_m": 369, "ligand's_intrinsic_charge_e": -0.01}], "angles_degrees": {"Cl–W–Cl": [85, 87, 90, 92, 95, 170, 172], "Cl–W–N": [85, 91, 97, 176]}, "centre's_charge_e": {"intrinsic": 1.41, "Bader": 2.63}, "dipole_moment_D": 4.42, "highest_filled_level_eV": -8.18, "orbital_gap_eV": 3.57, "zero_point_energy_kJ_per_mol": 160.3, "entropy_at_298_K_J_per_mol_K": 486, "strongest_harmonic_infrared_bands_[cm⁻¹,km/mol]": [[359, 148], [369, 159], [597, 50], [1367, 62], [3580, 56]], "atoms_Å": "W 0.000 0.000 0.000; Cl -1.826 -0.455 1.342; Cl -1.228 0.488 -1.868; Cl -0.030 -2.269 -0.472; Cl 1.546 -0.356 1.641; Cl -0.197 2.193 0.683; C 2.927 -0.111 -1.050; N 1.532 0.245 -1.154; H 3.024 -1.174 -0.813; H 3.404 0.453 -0.245; H 3.444 0.093 -1.987; H 1.303 0.582 -2.079"}}, {"species": "WCl5", "name": "tungsten pentachloride", "formula": "Cl5W", "spin": "doublet", "⟨S²⟩_in_ωB97M-V": 0.755, "starts_relaxed": {"by the learned potential": 16, "by DFT, until clearly higher": 6}, "in_PBE0-D3(BJ)": {"bonds_to_the_centre": [{"ligand": "Cl", "count": 2, "distances_Å": {"W–Cl": 2.3}, "bond_order": 0.88, "relaxed_force_constant_N_per_m": 226, "ligand's_intrinsic_charge_e": -0.32}, {"ligand": "Cl", "count": 2, "distances_Å": {"W–Cl": 2.233}, "bond_order": 1.04, "relaxed_force_constant_N_per_m": 250, "ligand's_intrinsic_charge_e": -0.21}, {"ligand": "Cl", "count": 1, "distances_Å": {"W–Cl": 2.219}, "bond_order": 1.07, "relaxed_force_constant_N_per_m": 264, "ligand's_intrinsic_charge_e": -0.18}], "angles_degrees": {"Cl–W–Cl": [89, 91, 116, 122, 177]}, "centre's_charge_e": {"intrinsic": 1.24, "Bader": 2.3}, "centre's_intrinsic_spin_population": 0.86, "dipole_moment_D": 0.67, "highest_filled_level_eV": -6.97, "orbital_gap_eV": 2.32, "zero_point_energy_kJ_per_mol": 17.0, "entropy_at_298_K_J_per_mol_K": 407, "strongest_harmonic_infrared_bands_[cm⁻¹,km/mol]": [[120, 22], [369, 156], [397, 149], [417, 9], [426, 81]], "atoms_Å": "W 0.000 0.000 0.000; Cl 0.737 0.326 -2.154; Cl -2.106 0.159 -0.725; Cl -0.787 -0.233 2.148; Cl 1.057 -1.947 0.122; Cl 0.979 1.917 0.596"}}, {"species": "NHMe", "name": "methylaminyl radical", "formula": "CH4N", "smiles": "C[NH]", "spin": "doublet", "⟨S²⟩_in_ωB97M-V": 0.754}], "notes_on_the_results": {"doubts": ["ωB97M-V's reaction energy is 31 kJ/mol below CCSD(T)'s 247 (both electronic), so the main value is unsure."]}, "run_times": ["search over shapes, conformers and spins, with the learned potential OrbMol-v2, 3 runs (6 to 12 atoms): 15 to 42 s each on 4 vCPUs (AMD EPYC).", "PBE0-D3(BJ) relaxations and vibrations, in the DFT code (12 atoms): 531 s on 8 vCPUs (AMD EPYC).", "single points in four functionals, with PBE0's charges and bond orders, in the DFT code (12 atoms): 298 s on 8 vCPUs (AMD EPYC).", "PBE0-D3(BJ) relaxations and vibrations, in the DFT code, 2 runs (6 atoms): 23 to 1,772 s each on 4 vCPUs (AMD EPYC).", "single points in four functionals, with PBE0's charges and bond orders, in the DFT code, 2 runs (6 atoms): 20 to 186 s each on 4 vCPUs (AMD EPYC).", "PBE0 single points without and with spin–orbit coupling, in the DFT code (12 atoms): 24 s on 8 vCPUs (AMD EPYC).", "CCSD(T) in a triple-zeta basis, and MP2 in a quadruple-zeta one, in the DFT code, 2 runs (6 to 12 atoms): 601 to 639 s each on 16 vCPUs (AMD EPYC).", "PBE0 single points without and with spin–orbit coupling, in the DFT code, 2 runs (6 atoms): 8 to 89 s each on 4 vCPUs (AMD EPYC).", "CCSD(T) in a triple-zeta basis, and MP2 in a quadruple-zeta one, in the DFT code (6 atoms): 11 s on 4 vCPUs (AMD EPYC).", "PBE0-D3(BJ) single points of the two unrelaxed fragments, in the DFT code (6 atoms): 44 s on 4 vCPUs (AMD EPYC)."]}